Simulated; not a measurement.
{"title": "A matched pair for the selective deposition of Mo: MoCl₅, with no inhibitor, on Co(0001) and on SiO₂", "precursor": "MoCl₅ [molybdenum pentachloride]", "co-reactant": "H₂ [hydrogen]", "series": ["Selective deposition: MoCl₅ [molybdenum pentachloride], with no inhibitor, on two surfaces. The first is each member in turn, and the second is amorphous SiO₂ with 4.1 OH per nm²", "Selective deposition: each precursor, with no inhibitor, on two surfaces. The first is bare Co(0001), and the second is amorphous SiO₂ with 4.1 OH per nm²"], "method": "Plane-wave PAW DFT, on periodic slabs. Learned potentials quenched any glass and proposed the poses and paths, and r²SCAN+rVV10 refined the lowest, so it gives the structures, bond lengths and charges. The other functionals' energies are single points on those structures, with hybrids only where the slab has a gap. A lower pose or path may exist, and only a few sorts of first reaction were searched.", "known_errors": "Such calculations failed our test of whether they predict a measured selectivity. A kinetic rule, which we fixed beforehand, turned their energies into a call of growth on one surface, on the other, or with no selectivity. It was right for 22 of 50 published cases (44%), where always saying “no selectivity” is right for 25. Of the 25 selective cases it got 6 and had 3 backwards, and it called 9 of the other 25 selective. Where all the functionals agreed it was right for 19 of 38. On 24 further cases it got 11, as does that same guess. This tests the slabs, the energies and that rule together, and says nothing of any one energy's accuracy. The simpler comparisons of rates that are given here weren't tested themselves, and neither they nor the methods' agreement should be read as a forecast of whether or where a film grows. Each surface is one small, ideal patch, which is taken to stay as it is. A rate is that of the most reactive site that was found, however scarce, so a face with few such sites can seem as reactive as one with many. Steps, grain boundaries, dirt, later reactions, the precursor's decomposition in the gas and the growth of nuclei are left out, so a ratio of first steps' rates isn't a film's selectivity. This method's transition states missed our check against measurements: r²SCAN+rVV10 put 18 of 19, mostly of small molecules on silicon and metals, lower against the gas than experiments do, and was off by 0.38 eV on average (76% of their mean size, or 3.7 decades in a rate at 250 °C), and rev-vdW-DF2 by 0.30 eV (59%). A second check judged r²SCAN+rVV10's mean errors by pass marks that we fixed beforehand. Its measurements are mostly of small molecules, and its desorptions mostly of weakly bound ones, near 200 K. The 55 free-energy barriers to desorption from metals were 22% off, mostly too high, which passes, but is no better than guessing one value for all (rev-vdW-DF2 was 30% off, mostly too low, and misses). Without Au and Ag r²SCAN+rVV10's error is 32%, which would miss. The 31 on bare oxides and graphite were 18% off, which passes (rev-vdW-DF2 was 29% off, and misses). The 20 prefactors of desorption were 1.5 decades off, mostly too high, which only just passes, but is no better than guessing one value for all. The 16 free-energy barriers to a first reaction on metals were 26% off, mostly too low, which misses (rev-vdW-DF2 was 26% off, mostly too low, and misses). The 14 free-energy barriers to a layer's decomposition on metals were 51% off, mostly too high, which misses, and is no better than guessing one value for all (rev-vdW-DF2 was 50% off, and misses). The worst was four times too high, in a perfect layer that left its fragments no free site, and 3 more layers gave no value. The 10 chances that a precursor reacts at a collision were 4.2 decades off, too high in 8, which misses, and is no better than guessing one value for all (rev-vdW-DF2 was 4.0 decades off, too high in 8, and misses). About half of those references are our estimates from the dose that saturates a face, whereas the calculation is for its best site. The 12 chances that H₂ or CH₄ reacts at a collision with a metal were 1.6 decades off, too high in 12, which passes (rev-vdW-DF2 was 1.0 decades off, too high in 10, and passes). The 43 full layers' densities were 27% off, which misses. On metals the outcome was right for 42 of 43 molecules that react on heating, and 18 of 27 that leave whole, which misses. Another 5 of its slowest cases hadn't ended. No rate was checked for a precursor of Mo, Ru or Hf, on a native oxide, or for any precursor on a layer. The SiO₂ slab isn't in its lowest form. The values here count from the slab as it was prepared, unless they say otherwise.", "definitions": "Energies are electronic ones, in eV, with no zero-point term. A binding energy, a top and a reaction energy count from the surface and the molecule apart, and are negative where they lie lower. A reaction's top is its highest saddle, or what stands in for one, and its products may lie higher still. Its barrier is that top above the whole molecule's bound state, as it's given. No barrier was searched between that state and the gas or a path's start, so the desorption barrier is taken as the binding's size. A reaction's values are those of the site where its path was followed, and its product may lie lower at another. A table of the fastest reaction's rates takes each method's own fastest at each temperature. A star marks what is bound to the surface, and ·H a molecule or ligand that has taken up a hydrogen.", "rates": {"about": "Rates are by transition-state theory, from each named method's energies on r²SCAN+rVV10's structures, with a value for each temperature. The spread is the range of the methods' logarithms. rev-vdW-DF2 and optB88-vdW are close kin, so their agreement shows little. Gases are ideal, with their translation, rigid rotation, symmetry number and spin. Calculated vibrations are r²SCAN+rVV10's harmonic ones, of the whole molecule and of the surface's light atoms that it engages. A small imaginary one counts as real, and any under 50 cm⁻¹ is raised to that. Estimated vibrations come from a rule of ours, which turns a gas's rigid motions into soft vibrations and is fitted to calculated ones, so their prefactors are only typical ones. On 919 calculated states, most of them outside that fit, it misses the free energy's thermal part by 12% on average (about 13-fold in a rate at 280 °C), and by far more with bulky ligands, so it's shifted to match a like calculated state where there is one. Where H₂ meets a precursor's fragment, the estimate for a top or an added product is instead the median of the like calculated ones, which misses those by 7% on average. Every site is taken to cover 0.2 nm², to match the calculated one, to ignore its neighbours and to trap each molecule that strikes it while it's empty. Desorption follows from that by detailed balance. “At once” marks a constant over kT/h, about 10¹³ s⁻¹, where this theory fails and no spread is given. A reaction's rate is how fast an unreacted site is converted for good, if that were its only reaction. A product can fall back until its by-product leaves, or until a further step uses it up, which is assumed to take a second. Only the time that a site spends unreacted is counted, so a rate can exceed that step's. A reaction with no barrier, whose product lies below the bound molecule, is taken straight from the gas, with no wait as that molecule, so its rate is an upper limit. An H atom that splits off an arriving molecule on a metal is assumed not to return. The rate includes the wait for a molecule, so it can't exceed the collisions, and methods that all reach that limit may still differ on the barrier. Tunnelling, other conformers and a weakly bound molecule's free gliding are left out, so the spread isn't the whole error. These are single steps on an ideal face, and not rates of growth.", "celsius": [250, 400, 550], "pressures_Pa": {"precursor": 10, "co-reactant": 100}}, "surfaces": {"Co(0001)": {"is": "bare Co(0001)", "work_function_eV": {"r²SCAN+rVV10": 5.11}}, "SiO₂": {"is": "amorphous SiO₂ with 4.1 OH per nm²", "note": "This is one patch of 1.5 nm² of one glass, whose sites differ from each other and from other patches'. It has strained small rings, and hollows about 5 Å deep.", "slab's_band_edges_from_the_vacuum_eV": {"r²SCAN+rVV10": {"highest_filled": -8.15, "lowest_empty": -1.93}, "HSE06-D3(BJ)": {"highest_filled": -9.09, "lowest_empty": -1.75}}}}, "precursor_on_the_clean_surfaces": {"Co(0001)": {"cell": "0.84 nm², 64 atoms before the gas, 3×3 k-points and 510 eV", "doubts": ["Some of these results are doubtful; see the notes after them."], "whole_molecule": {"held_by": "3 bonds between its Mo and the face's Co and 10 bonds between its Cl and the face's Co", "shortest_distances_Å": {"its Mo to the face's Co": 2.64, "its Cl to the face's Co": 2.32}, "its_most_stretched_bond": "Mo–Cl, by 22%", "bader_charge_of_the_bound_molecule_e": -1.38, "binding_energy_eV": {"r²SCAN+rVV10": -4.72, "rev-vdW-DF2": -3.93, "optB88-vdW": -3.9, "spread": "0.82 eV (17%)"}, "vibrations": "calculated", "desorption": {"log10_prefactor_per_second_at_400_C": 17.1, "log10_rate_constant_per_second": {"r²SCAN+rVV10": [-27.1, -17.2, -11.0], "rev-vdW-DF2": [-19.4, -11.3, -6.1], "optB88-vdW": [-19.2, -11.0, -5.9], "spread": [7.9, 6.2, 5.1]}}}, "fastest_reaction_by_r²SCAN+rVV10_at_400_C": {"equation": "MoCl₅ → MoCl₄* + Cl*", "doubts": ["Some of these results are doubtful; see the notes after them."], "sort": "scission of its Mo–Cl bond", "bader_charge_of_the_gas's_atoms_at_its_end_e": -1.61, "reaction_energy_eV": {"r²SCAN+rVV10": -5.56, "rev-vdW-DF2": -4.76, "optB88-vdW": -4.7, "spread": "0.86 eV (15%)"}, "vibrations": "calculated", "notes_on_the_results": {"doubts": ["No barrier was found on the path to its product, so its rate is an upper limit.", "Its reaction energy is that of a lower form of the product, to which no way was calculated."]}}, "log10_rate_of_the_fastest_reaction_per_site_per_second": {"r²SCAN+rVV10": [4.1, 4.1, 4.0], "rev-vdW-DF2": [4.1, 4.1, 4.0], "optB88-vdW": [4.1, 4.1, 4.0], "spread": [0.0, 0.0, 0.0]}, "notes_on_the_results": {"doubts": ["The bound molecule has a bond far longer than in the gas (Mo–Cl, by 22%), so it's only loosely called whole."]}}, "SiO₂": {"cell": "1.45 nm², 101 atoms before the gas, 1×1 k-points and 540 eV", "whole_molecule": {"held_by": "1 bond between its Mo and the face's O and 1 hydrogen bond between its Cl and the face's H", "shortest_distances_Å": {"its Mo to the face's O": 2.28, "its Cl to the face's H": 2.11}, "bader_charge_of_the_bound_molecule_e": -0.04, "binding_energy_eV": {"r²SCAN+rVV10": -1.08, "rev-vdW-DF2": -0.9, "optB88-vdW": -1.18, "HSE06-D3(BJ)": -1.15, "spread": "0.28 eV (26%)"}, "vibrations": "calculated", "desorption": {"log10_prefactor_per_second_at_400_C": 17.6, "log10_rate_constant_per_second": {"r²SCAN+rVV10": [8.3, 10.4, 11.7], "rev-vdW-DF2": [10.0, 11.7, 12.8], "optB88-vdW": [7.4, 9.7, 11.1], "HSE06-D3(BJ)": [7.6, 9.9, 11.3], "spread": [2.6, 2.0, 1.7]}}}, "fastest_reaction_by_r²SCAN+rVV10_at_400_C": {"equation": "O–H* + MoCl₅ → O–MoCl₄* + HCl", "doubts": ["Some of these results are doubtful; see the notes after them."], "sort": "exchange of its Cl with the face's O–H", "lengths_at_its_top_Å": {"O–H, parting": 1.83, "H–Cl, forming": 1.31, "Mo–O, forming": 1.96}, "barrier_eV": {"r²SCAN+rVV10": 0.66, "rev-vdW-DF2": 0.6, "optB88-vdW": 0.56, "HSE06-D3(BJ)": 0.64, "spread": "0.10 eV (15%)"}, "reaction_energy_with_the_by_product_in_the_gas_eV": {"r²SCAN+rVV10": -0.2, "rev-vdW-DF2": -0.15, "optB88-vdW": -0.4, "HSE06-D3(BJ)": -0.35, "spread": "0.25 eV (125%)"}, "the_same_with_the_product_settled_to_a_lower_form_which_the_rates_do_not_use_eV": {"r²SCAN+rVV10": -0.67, "rev-vdW-DF2": -0.5, "optB88-vdW": -0.65, "HSE06-D3(BJ)": -0.72, "spread": "0.22 eV (33%)"}, "desorption_barrier_of_the_by_product_eV": {"r²SCAN+rVV10": 0.34, "rev-vdW-DF2": 0.31, "optB88-vdW": 0.4, "HSE06-D3(BJ)": 0.37, "spread": "0.09 eV (26%)"}, "vibrations": "calculated", "log10_prefactor_per_second_at_400_C": 13.3, "notes_on_the_results": {"doubts": ["Another proposed path, which might be lower, came to nothing in DFT."]}}, "log10_rate_of_the_fastest_reaction_per_site_per_second": {"r²SCAN+rVV10": [3.1, 2.3, 1.8], "rev-vdW-DF2": [2.2, 1.6, 1.2], "optB88-vdW": [4.1, 3.7, 3.1], "HSE06-D3(BJ)": [3.8, 3.0, 2.4], "spread": [1.9, 2.1, 1.9]}, "other_reactions": [{"equation": "MoCl₅ → MoCl₄* + Cl*", "no_result": "DFT followed it, but its top, its product or its rate was unsound, so its values are left out. As calculated it wasn't clearly faster than those that are given, though it might be."}]}}, "co_reactant_on_the_clean_surface": {"Co(0001)": {"cell": "0.84 nm², 64 atoms before the gas, 3×3 k-points and 510 eV", "whole_molecule": {"held_by": "2 bonds between its H and the face's Co", "shortest_distances_Å": {"its H to the face's Co": 1.62}, "its_most_stretched_bond": "H–H, by 18%", "bader_charge_of_the_bound_molecule_e": -0.08, "binding_energy_eV": {"r²SCAN+rVV10": -0.34, "rev-vdW-DF2": -0.27, "optB88-vdW": -0.21, "spread": "0.13 eV (38%)"}, "vibrations": "calculated", "desorption": {"log10_prefactor_per_second_at_400_C": 14.0, "log10_rate_constant_per_second": {"r²SCAN+rVV10": [11.4, 12.0, 12.4], "rev-vdW-DF2": [12.1, 12.5, 12.8], "optB88-vdW": [12.7, 13.0, 13.2], "spread": [1.3, 1.0, 0.8]}}}, "fastest_reaction_by_r²SCAN+rVV10_at_400_C": {"equation": "H₂ → H* + H*", "doubts": ["Some of these results are doubtful; see the notes after them."], "sort": "scission of its H–H bond", "lengths_at_its_top_Å": {"H–H, parting": 1.14}, "bader_charge_of_the_gas's_atoms_at_its_end_e": -0.71, "barrier_eV": {"r²SCAN+rVV10": 0.06, "rev-vdW-DF2": 0.06, "optB88-vdW": 0.09, "spread": "0.03 eV"}, "top_eV": {"r²SCAN+rVV10": -0.27, "rev-vdW-DF2": -0.21, "optB88-vdW": -0.11, "spread": "0.16 eV (59%)"}, "reaction_energy_eV": {"r²SCAN+rVV10": -1.28, "rev-vdW-DF2": -0.98, "optB88-vdW": -0.89, "spread": "0.39 eV (30%)"}, "vibrations": "calculated", "notes_on_the_results": {"doubts": ["By r²SCAN+rVV10 at 400 °C its H could return within a second, so its rate holds only if that H is carried off."]}}, "log10_rate_of_the_fastest_reaction_per_site_per_second": {"r²SCAN+rVV10": [6.2, 6.1, 6.0], "rev-vdW-DF2": [6.2, 6.1, 6.0], "optB88-vdW": [6.0, 5.8, 5.7], "spread": [0.2, 0.3, 0.3]}}}, "comparison": {"about": "These are calculated steps on ideal slabs, and no forecast of whether or where a film grows, even where the methods agree. A rule that we built on such steps called 22 of 50 published cases of selective deposition rightly (44%), where always saying “no selectivity” gets 25. What follows comes from the same states as the rates above. The precursor's uptake is how often an empty site gains it for at least a second. Where the bound molecule stays that long, every collision is assumed to count, less any that a calculated saddle before that state turns back. Otherwise it's the collisions times the chance of its likeliest reaction that leaves its central atom there. It has a range where a product can fall back or carry that atom off, or where the whole molecule, if it ignored its neighbours, would fill most sites but leaves within a second, as the further step that uses that state up takes a second or no time. Where r²SCAN+rVV10 has a by-product leave within that second, its calculated exit is the further step, and gives no range.", "log10_of_the_precursor's_uptake_on_Co(0001)_over_that_on_SiO₂": {"r²SCAN+rVV10": [1.0, 1.8, 2.2], "rev-vdW-DF2": [2.0, 2.5, 2.8], "optB88-vdW": [0.0, 0.4, 1.0], "spread": [2.0, 2.1, 1.8]}, "at_400_C": "By r²SCAN+rVV10, on Co(0001) the precursor binds by 4.7 eV and stays, and is assumed to be taken up at every collision, which is an upper limit, as any barrier on its way in is left out. On Co(0001) its bound state already has a bond far longer than in the gas, and so is partly reacted. On SiO₂ the precursor is taken up by reacting (O–H* + MoCl₅ → O–MoCl₄* + HCl), at about 10^2 s⁻¹. On SiO₂ that reaction may have an easier way than the one that is given, so the rate may be too low. Its calculated uptake is at least tenfold faster on Co(0001) by r²SCAN+rVV10 and rev-vdW-DF2, but within tenfold on the two by optB88-vdW. It's over 1 s⁻¹ on both by all 3 methods."}, "run_times": {"about": "Measured hours of all the calculations that this pair draws on, most of which other records share. A card is a GPU.", "programs": ["dft", "dft", "PET-MAD-S 1.6.0", "PET-OMat-S 1.0.0", "simple-dftd3 1.7"], "r²SCAN+rVV10": {"core_hours": 435.67}, "rev-vdW-DF2": {"core_hours": 13.08}, "optB88-vdW": {"core_hours": 11.12}, "HSE06-D3(BJ)": {"core_hours": 6.76, "card_hours": 0.06}, "ωB97M-V": {"core_hours": 2.57}, "searches, and other runs": {"core_hours": 73.94, "card_hours": 0.05}}}